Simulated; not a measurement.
{"formula": "LiAg2PuO4", "space_group": "P2/m", "property": "magnetic ground state among collinear orders", "method": {"name": "r²SCAN", "program": "dft", "known_error": "On compounds of Ce, Yb and the actinides in our tests, it told rightly whether a magnet has a net moment or is an antiferromagnet in 29 of 41, and gave moments to 30 of 43 that have no magnetic order."}, "notes": ["The moments are spins alone, and a site's is that within a sphere whose radius is about 0.4 of its atom's shortest bond.", "A label such as O2 counts that element's sites, in the structure's order.", "The values with spin–orbit coupling rest on a further run, with no atom moved and the spins started along c. All the others leave it out. A small change in an actinide's spin doesn't show that the coupling matters little.", "A partly filled 5f shell has several states in r²SCAN, and a calculation can end in one that is up to 0.1 eV per atom above the lowest, with another gap and another ranking of the magnetic orders.", "The moments on plutonium are the spins alone, without the orbital moment, which opposes the spin and is usually as large or larger. The real moments on plutonium, and their order, may be quite different, or they may vanish.", "r²SCAN puts the filled 5f levels of plutonium too high and the empty ones too low, so the real gap may be much wider than r²SCAN's, as it was by 1.5 to 2 eV in our tests of three dioxides."], "caution": "Some of these results are doubtful; see the notes after them.", "structure": {"cell": {"a": 5.21, "b": 3.527, "c": 6.559, "beta": 107.63}, "sites": [["Li", "1a", 0, 0, 0], ["Ag", "1f", 0, 0.5, 0.5], ["Ag", "1g", 0.5, 0, 0.5], ["Pu", "1e", 0.5, 0.5, 0], ["O", "2m", 0.3972, 0, 0.1715], ["O", "2n", 0.1158, 0.5, 0.83]], "relaxed_in": "r²SCAN", "starting_structure": "a calculated one from the Alexandria database"}, "values": {"magnetic_order": "antiferromagnetic", "kind_of_order_is_decided_in_this_method": true, "net_moment_μB_per_formula_unit": 0.0, "site_moments_μB": {"Pu": [2.65, -2.65], "O2": [0.13, -0.13]}, "with_spin_orbit": {"sizes_of_spin_moments_μB": {"Pu": 2.48}}, "without_it_on_the_same_k_points": {"sizes_of_spin_moments_μB": {"Pu": 2.65}}, "list_of_orders": [{"order": "the ground state's order (spins opposed in all of the Pu–Pu pairs at 3.53 Å, none at 5.21 Å and none at 6.55 Å)", "energy_meV_per_magnetic_atom": -1.0}, {"order": "spins opposed in all of the Pu–Pu pairs at 3.53 Å, half at 5.21 Å and half at 6.55 Å", "energy_meV_per_magnetic_atom": -0.6}, {"order": "spins opposed in all of the Pu–Pu pairs at 3.53 Å, none at 5.21 Å and all at 6.55 Å", "energy_meV_per_magnetic_atom": -0.2}, {"order": "spins opposed in all of the Pu–Pu pairs at 3.53 Å, all at 5.21 Å and all at 6.55 Å", "energy_meV_per_magnetic_atom": -0.1}, {"order": "parallel spins", "energy_meV_per_magnetic_atom": 0}]}, "ground_state": {"method": "r²SCAN", "program": "dft", "energy_above_hull_meV_per_atom": 28}, "notes_on_the_results": {"notes": ["By their coarse meshes of k-points, the list's energies can be several meV off.", "Spins are opposed in all of the Pu–Pu pairs at 3.53 Å. The spins form alternating (010) layers, 3.5 Å apart.", "This is the lowest state found from 11 collinear starts. The list's distances and energies, per Pu, are from rougher runs with fewer k-points, on the structure relaxed from parallel spins. With the two compared states relaxed and with the full k-points, this state lies 2.1 meV per Pu below parallel spins. The list leaves out further states, from 0.0 up."]}}